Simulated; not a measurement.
{"formula": "NbN", "space_group": "Fm-3m", "property": "Raman spectrum", "method": {"name": "harmonic modes at Γ, from force constants by perturbation theory in r²SCAN", "program": "The DFT code, with our own scripts for the modes and their symmetries", "known_error": "In our tests on 8 metals, half of 23 measured Raman lines were met within 2.1%, but three were 13 to 15% off."}, "notes": ["The k-points can move a metal's low modes far: in our tests a denser mesh raised one by half in one metal, and made a large imaginary one real in another.", "The remaining notes are on the crystal's structure and ground state.", "A real form can lie above another if it is made at high pressure or temperature. DFT can also misrank two forms, as r²SCAN puts rutile above anatase, and hcp Co above bcc."], "caution": "Some of these results are doubtful; see the notes after them.", "structure": {"cell": {"a": 4.411}, "sites": [["Nb", "4a", 0, 0, 0], ["N", "4b", 0.5, 0.5, 0.5]], "relaxed_in": "r²SCAN", "starting_structure": "a measured one from the Crystallography Open Database"}, "values": {"lines_allowed_by_symmetry": 0, "strongest_line_cm-1": null, "strongest_line_percent_of_area": null, "strongest_line_efficiency_1e-9_per_cm_per_sr": 0, "total_efficiency_1e-9_per_cm_per_sr": 0, "lines": [], "optical_modes_by_where_symmetry_allows_them": {"infrared": "T1u"}}, "ground_state": {"method": "r²SCAN", "program": "dft", "energy_above_hull_meV_per_atom": 231, "magnetic_order": "none"}, "notes_on_the_results": {"notes": ["There is no first-order Raman line. Weaker scattering by pairs of phonons isn't calculated.", "Its harmonic spectrum, by frozen waves, has a mode of 329i cm⁻¹ at X, so the crystal may distort at 0 K, and all of this is for the undistorted structure.", "The remaining notes are on the crystal's structure and ground state.", "The crystal lies 231 meV per atom above another structure of this formula, one built by analogy with a form of TaN, in space group P-62m.", "Another structure of this formula, one from the Materials Project in space group P-6m2, lies 225 meV per atom below the crystal."]}, "run_times": {"this_property": ["r²SCAN DFPT Γ-point phonons with their ground state (2 atoms, 21×21×21 k-mesh): 21 s on 16 vCPUs (Intel Xeon)."]}}